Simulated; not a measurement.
{"formula": "Hf3Ni12Sn", "space_group": "P4/mmm", "property": "Mössbauer parameters", "of": {"nucleus": "119Sn"}, "method": {"name": "r²SCAN", "program": "dft", "known_error": "In our tests its isomer shifts missed 27 measured ones by 0.12 mm/s on average, and its splittings were typically a quarter off, and too large for tin(II)."}, "notes": ["The parameters are for atoms at rest. Velocities are for the γ ray of 23.87 keV. The splitting has the sign of eQVzz, for the excited level's tabulated quadrupole moment Q of −132 mb (Stone, IAEA, INDC(NDS)-0833, 2021).", "The isomer shift is against CaSnO₃ or SnO₂, from the density at the nucleus by a straight line that is fitted to the measured shifts of 27 sites. How well it ranks similar crystals hasn't been tested.", "Spin–orbit coupling is left out, which can move the gradients at and beside Hf and Sn. In our tests it moved some heavy elements' by next to nothing, and Bi's in Bi₂Se₃ by over half."], "structure": {"cell": {"a": 3.693, "c": 14.744}, "sites": [["Hf", "1a", 0, 0, 0], ["Hf", "2g", 0, 0, 0.2508], ["Ni", "1c", 0.5, 0.5, 0], ["Ni", "1d", 0.5, 0.5, 0.5], ["Ni", "2h", 0.5, 0.5, 0.2507], ["Ni", "4i", 0, 0.5, 0.1249], ["Ni", "4i", 0, 0.5, 0.3746], ["Sn", "1b", 0, 0, 0.5]], "relaxed_in": "r²SCAN", "starting_structure": "a calculated one from the Alexandria database"}, "values": {"sites": {"Sn": {"isomer_shift_mm_per_s": 1.38, "quadrupole_splitting_mm_per_s": -0.14, "Vzz_1e21_V_per_m2": 1.66, "asymmetry": 0, "Vzz_axis": "along c"}}}, "ground_state": {"method": "r²SCAN", "program": "dft", "energy_above_hull_meV_per_atom": 12, "magnetic_order": "none"}, "notes_on_the_results": {"notes": ["By Löwdin's projections, Sn's valence shell holds 1.46 s and 3.09 p electrons, of which the p orbital along the axis of Vzz holds 1.03 electrons, and the two across it 1.03 each on average. These counts move charge from anions to cations, so they compare only between sites with like neighbours, and to about 0.03 electron. In our tests an imbalance of under 0.2 electron followed the gradient poorly. In a few test crystals an s electron was worth about +3.6 mm/s of shift, and a p electron −0.4."]}, "run_times": {"this_property": ["r²SCAN single point with electric field gradients (16 atoms, 864 k-points): 17 s on 16 vCPUs (AMD EPYC).", "r²SCAN single point with electric field gradients (16 atoms, 484 k-points): 2.0 min on 4 vCPUs (Intel Xeon).", "r²SCAN single point (16 atoms, 1,014 k-points): 31 s on 16 vCPUs (AMD EPYC).", "Together these used 21 vCPU-minutes."]}}